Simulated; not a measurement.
{"formula": "LiLa2SbO6", "space_group": "P2_1/c", "property": "effective masses", "method": {"name": "r²SCAN without spin–orbit coupling or phonons, as the bare bands' conductivity masses, averaged over each edge's carriers at 300 K", "program": "The DFT code and BoltzTraP2 26.3.1", "known_error": "We have no test on bands as narrow as its holes', whose masses depend strongly on the functional, and whose real carriers often hop as small polarons, while in our tests the electrons' masses of 12 semiconductors were 8% off HSE06's."}, "notes": ["A carrier's mass is the harmonic mean over directions.", "The distance to the next band is the least at one k-point, among the states within 0.1 eV of the edge.", "Coordinates of k are in the reciprocal axes of the conventional cell.", "The remaining notes are on the crystal's structure and ground state.", "The gap in r²SCAN is typically 20 to 30% too narrow, by our tests."], "values": {"electron_mass_mₑ": 1.2, "electron_masses_by_direction_mₑ": {"along b": 0.96, "at 2° from the normal to the ab plane": 1.3, "at 2° from a": 1.5}, "electron_density_of_states_mass_mₑ": 1.2, "effective_density_of_conduction_states_at_300_K_per_cm3": 3.1e+19, "conduction_bottom_at": "Γ", "distance_to_the_next_conduction_band_eV": 0.34, "hole_mass_mₑ": 4.0, "hole_masses_by_direction_mₑ": {"along b": 2.6, "at 22° from the normal to the bc plane": 4.8, "at 3° from [10−1]": 6.0}, "hole_density_of_states_mass_mₑ": 5.8, "effective_density_of_valence_states_at_300_K_per_cm3": 3.5e+20, "valence_top_at": "zone-boundary point k = (0.5, 0, 0)", "distance_to_the_next_valence_band_eV": 0.0}, "structure": {"cell": {"a": 5.625, "b": 5.734, "c": 9.744, "beta": 125.01}, "sites": [["Li", "2a", 0, 0, 0], ["La", "4e", 0.2383, 0.0452, 0.749], ["Sb", "2d", 0.5, 0, 0.5], ["O", "4e", 0.1725, 0.1969, 0.4549], ["O", "4e", 0.2566, 0.718, 0.4507], ["O", "4e", 0.349, 0.0264, 0.2598]], "relaxed_in": "r²SCAN", "starting_structure": "a measured one from the Crystallography Open Database"}, "ground_state": {"method": "r²SCAN", "program": "dft", "energy_above_hull_meV_per_atom": 0, "magnetic_order": "none"}, "run_times": {"this_property": ["r²SCAN single point with band energies, 5 runs (20 atoms, 36 k-points): from 11 s (bands at 63 k-points) to 23 s (bands at 293 k-points) on 16 vCPUs (AMD EPYC), summing to 90 s.", "BoltzTraP2, band interpolation and Boltzmann transport (20 atoms, 10 bands, 572 irreducible k-points): 9 s on 4 vCPUs (AMD EPYC).", "Together these used 25 vCPU-minutes."]}}